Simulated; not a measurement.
{"formula": "Ni6OF11", "space_group": "Pm", "property": "relaxed structure and formation energy", "method": {"name": "r²SCAN+U (U = 2.4 eV on Ni)", "program": "dft", "known_error": "On oxides and halides with a U in our tests, it missed measured formation enthalpies by 0.03 eV per atom and volumes by 1% on average. Its competing phases and elements may have used any of our builds. Put on one zero, their energies agreed within 0.13 meV per atom in nine of ten, but about one magnetic run in fifty ended in another state."}, "notes": ["A learned potential took the relaxation's first steps, and DFT finished it. No distortion of lower symmetry was looked for, except any that an order of spins or orbitals brings, so the crystal may be unstable against one.", "The hull is built from a list of measured and predicted phases of these elements, in the same method. Most of those were relaxed by a learned potential and then loosely by DFT, which in a few left the potential's cell as it was.", "The energies of the metals with a U, and of O₂, F₂ and Cl₂, each have a shift that is fitted to measured formation enthalpies.", "In our tests on fluorides of Cr and Co, the method favoured the metal's higher valence by about 0.2 eV per metal atom, which bears on the energy above the hull.", "A label such as Ni1 counts that element's sites, in the structure's order.", "The formation energy is relative to Ni's fitted energy, O₂'s fitted energy and F₂'s fitted energy.", "The relaxed crystal is itself among the listed phases, one from the Materials Project.", "In our tests on five chlorides and bromides, the gap in r²SCAN with a U was up to 1.5 eV too narrow. We have tested no fluoride, whose gap may be several eV too narrow.", "r²SCAN+U can choose the wrong magnetic order, or give one to a crystal that really has none."], "structure": {"cell": {"a": 4.659, "b": 3.063, "c": 13.976, "beta": 90.55}, "sites": [["Ni", "1a", 0, 0, 0], ["Ni", "1a", 0.0087, 0, 0.3358], ["Ni", "1a", 0.0186, 0, 0.6703], ["Ni", "1b", 0.5046, 0.5, 0.1687], ["Ni", "1b", 0.514, 0.5, 0.503], ["Ni", "1b", 0.5283, 0.5, 0.841], ["O", "1a", 0.7118, 0, 0.9025], ["F", "1a", 0.3082, 0, 0.1013], ["F", "1a", 0.3148, 0, 0.4369], ["F", "1a", 0.3184, 0, 0.7728], ["F", "1a", 0.7007, 0, 0.2353], ["F", "1a", 0.7143, 0, 0.5685], ["F", "1b", 0.2023, 0.5, 0.2691], ["F", "1b", 0.2111, 0.5, 0.9385], ["F", "1b", 0.2148, 0.5, 0.6045], ["F", "1b", 0.8126, 0.5, 0.0699], ["F", "1b", 0.8139, 0.5, 0.4017], ["F", "1b", 0.8182, 0.5, 0.7352]], "relaxed_in": "r²SCAN+U (U = 2.4 eV on Ni)", "before_relaxation": {"source": "a calculated one from the Alexandria database", "space_group": "Pm", "cell": {"a": 4.714, "b": 3.103, "c": 14.073, "beta": 90.5}, "sites": [["Ni", "1a", 0, 0, 0], ["Ni", "1a", 0.0081, 0, 0.3353], ["Ni", "1a", 0.018, 0, 0.6693], ["Ni", "1b", 0.504, 0.5, 0.1683], ["Ni", "1b", 0.5135, 0.5, 0.5023], ["Ni", "1b", 0.5255, 0.5, 0.8398], ["O", "1a", 0.7089, 0, 0.9022], ["F", "1a", 0.3111, 0, 0.1006], ["F", "1a", 0.3177, 0, 0.4357], ["F", "1a", 0.3205, 0, 0.7714], ["F", "1a", 0.6969, 0, 0.2355], ["F", "1a", 0.71, 0, 0.5683], ["F", "1b", 0.1987, 0.5, 0.2681], ["F", "1b", 0.2079, 0.5, 0.9374], ["F", "1b", 0.2107, 0.5, 0.6031], ["F", "1b", 0.8144, 0.5, 0.0699], ["F", "1b", 0.8171, 0.5, 0.4018], ["F", "1b", 0.8213, 0.5, 0.735]]}}, "values": {"formation_energy_eV_per_atom": -2.151, "energy_above_hull_meV_per_atom": 35, "band_gap_eV": 1.02, "density_g_per_cm3": 4.81, "volume_Å3_per_atom": 11.08, "magnetic_order": "antiferromagnetic", "kind_of_order_is_decided_in_this_method": true, "net_moment_μB_per_formula_unit": 0.0, "dimensions_of_bonding": 3, "is_polar": true, "nearest_neighbours_Å": {"Ni–O": 1.9, "Ni–F": 1.99}, "neighbours": {"Ni1": "1 O at 1.90 Å and 5 F (1 at 2.01 and 4 at 2.02 Å) [NiOF₅ octahedron, angles 81 to 99°]", "Ni2, Ni3, Ni4 and Ni5": "6 F at 1.99 to 2.01 Å [NiF₆ octahedron, angles 81 to 99°]", "Ni6": "2 O at 1.95 Å and 4 F (1 at 2.01, 1 at 2.02 and 2 at 2.05 Å) [NiO₂F₄ octahedron, angles 80 to 104°]", "O": "3 Ni (1 at 1.90 and 2 at 1.95 Å)", "F1, F2, F3, F4, F5, F6, F7, F8, F9, F10 and F11": "3 Ni at 1.99 to 2.05 Å"}, "shortest_distances_of_other_pairs_Å": {"Ni–Ni": 3.06}, "lowest_mixture_of_other_formulas": [{"formula": "NiF2", "space_group": "P4_2/mnm", "share_of_atoms": 0.917, "formation_energy_eV_per_atom": -2.309, "structure_is_from": "the Materials Project"}, {"formula": "Ni7O8", "space_group": "Fm-3m", "share_of_atoms": 0.059, "formation_energy_eV_per_atom": -1.166, "structure_is_from": "our own calculations"}, {"formula": "O2", "share_of_atoms": 0.024}], "energy_above_that_mixture_meV_per_atom": 35}, "notes_on_the_results": {"notes": ["Through its 1 O and 5 F, Ni1 shares edges with 2 Ni, and corners with 8 Ni (Ni–O/F–Ni 128 to 131°). Through their 6 F, Ni2 to Ni5 each share edges with 2 Ni, and corners with 8 Ni (Ni–F–Ni 130 to 132°). Through its 2 O and 4 F, Ni6 shares edges with 2 Ni, and corners with 8 Ni (Ni–O/F–Ni 128 to 132°).", "Another structure of this formula, one from the Materials Project in space group Amm2, is level with the crystal, and has nearly the same volume.", "Occupations of the d shells' natural orbitals, out of 1 for each spin, with U = 2.4 eV on Ni: Ni1, majority 1.00 × 5 and minority 1.00 × 2, 0.91, 0.15, 0.10; Ni2, majority 1.00 × 5 and minority 1.00 × 3, 0.10 × 2; Ni3, majority 1.00 × 5 and minority 1.00 × 3, 0.10 × 2; Ni4, majority 1.00 × 5 and minority 1.00 × 3, 0.10 × 2. Other sites are left out.", "Whether the band gap is direct is left open, since the calculated cell, of 36 atoms, is nearly 6 copies of a smaller one, whose bands it folds together."]}, "run_times": {"relaxation_and_ground_state": ["The learned potential PET-OMat, first guess at the structure, which DFT may not use (18 atoms): 7 s on 4 vCPUs (AMD EPYC).", "r²SCAN+U single point, 33 runs: from 12 s (18 atoms, 30 k-points, light settings) to 42 s (18 atoms, 48 k-points, spin-polarised) on 4 vCPUs (Intel Xeon), summing to 11 min.", "r²SCAN+U single point, 25 runs (spin-polarised): from 7 s (36 atoms, 30 k-points, light settings) to 94 s (36 atoms, 90 k-points) on 16 vCPUs, summing to 8.6 min.", "r²SCAN+U relaxation, 4 runs (spin-polarised): from 39 s (18 atoms, 48 k-points, 5 steps) to 71 s (36 atoms, 90 k-points, 4 steps) on 16 vCPUs (Intel Xeon), summing to 3.7 min.", "r²SCAN+U single point with band energies, 2 runs (36 atoms, 90 k-points, spin-polarised): 66 s (bands at 31 k-points) and 2.5 min (bands at 69 k-points) on 16 vCPUs (Intel Xeon).", "Together these used 5.0 vCPU-hours."]}}